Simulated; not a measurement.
{"formula": "HfMo2O8", "space_group": "C2/c", "property": "point defect", "of": {"defect": "interstitial H"}, "method": {"name": "HSE06 supercell at one k-point, with the atoms held where r²SCAN left them after a search in PBEsol, and corrected for its size", "program": "VASP 6.6.1, with our DFT code for the band gap and the permittivities, and pydefect 0.10.1 for the correction", "known_error": "Hydrogen's levels were 0.09 eV from measured ones on average in eight semiconductors, though in wide gaps it came out deep where a shallow state is also seen."}, "notes": ["Charges from +1 to −1 were calculated, in a supercell of 88 atoms whose images lie 10.8 Å apart. There, at one mean-value k-point, away from Γ, VASP relaxed eleven defect structures with PBEsol, and then, with r²SCAN, the best at each charge that the defect held. A relaxation stops, often at its first step in the second functional, once it is predicted to gain under 4 meV more in the first or 8 meV in the second, and that gain is counted. One that runs out of steps may have up to 50 meV left. The size correction (after Kumagai and Oba) uses a static permittivity of 10.8 to 15.3 by axis.", "Only its likeliest places were calculated, so a lower one may have been missed. Only the nearest neighbours are listed, so longer bonds may be left out.", "In such a compound of Mo, HSE06's gap may be too wide as well as too narrow, and the levels' depths err with it.", "The remaining notes are on the crystal's structure and ground state.", "In a wide-gap oxide of Ti, V, Nb, Ta, Mo or W, the gap in r²SCAN is typically 0 to 15% below the measured edge of absorption, by our tests."], "caution": "Some of these results are doubtful; see the notes after them.", "values": {"host_band_gap_eV": 4.38, "stable_charges": [1, 0], "transition_levels": [{"charges": "+1/0", "above_valence_band_eV": 3.17, "below_conduction_band_eV": 1.21}]}, "structure": {"cell": {"a": 11.453, "b": 7.882, "c": 7.444, "beta": 122.28}, "sites": [["Hf", "4e", 0, 0.0192, 0.25], ["Mo", "8f", 0.2179, 0.278, 0.7577], ["O", "8f", 0.0931, 0.1127, 0.58], ["O", "8f", 0.1333, 0.4629, 0.6639], ["O", "8f", 0.1451, 0.2034, 0.2873], ["O", "8f", 0.1534, 0.1644, 0.9381]], "relaxed_in": "r²SCAN", "starting_structure": "a calculated one from the Materials Project"}, "ground_state": {"method": "r²SCAN", "program": "our DFT code", "energy_above_hull_meV_per_atom": 0, "magnetic_order": "none"}, "notes_on_the_results": {"notes": ["VASP then ran HSE06 on two of the defect's structures and on the perfect cell, with the atoms held. Those are the states that were stable in r²SCAN or might become so, and the hybrid hasn't tested any other charge. The valence-band top is the perfect cell's highest level, moved by r²SCAN's step from its k-point to the true top, and the gap of 4.4 eV is HSE06's by our DFT code. These values leave out spin–orbit coupling, which hardly changes the ground state's gap.", "As the Fermi level rises through the gap, the defect's charge goes from +1 to 0. (+1/0) lies 3.17 eV above the valence-band top and 1.21 eV below the conduction-band bottom. No negative state was found to be stable in the gap.", "Counting from the valence-band top, the study from r²SCAN's energies, in the same gap, has (+1/0) at 3.29 eV.", "At a charge of +1, it has 2 O at 1.16 to 1.23 Å. At a charge of 0, with one unpaired electron and 80% of the atoms' spin on one Mo, it has 1 O at 0.99 Å.", "At a charge of 0, HSE06 leaves a force of 0.7 eV/Å, net of any in the perfect cell, on an atom, so that state might gain up to some tenths of an eV by relaxing.", "Another form of this crystal is 3 meV per atom lower, so this one may be unstable to a distortion that this supercell can't hold."]}, "run_times": {"this_property": ["Our DFT code, r²SCAN single point (22 atoms, 36 k-points): 14 s on 4 vCPUs (AMD EPYC).", "Our DFT code, HSE06 single point with band energies (22 atoms, 3×3×3 k-mesh, bands at 3 k-points): 88 s on 16 vCPUs (AMD EPYC).", "Our DFT code, r²SCAN single point with band energies (22 atoms, 75 k-points, bands at 4 k-points): 17 s on 4 vCPUs (AMD EPYC).", "Our DFT code, r²SCAN DFPT Γ-point phonons, permittivity and Born charges with their ground state (22 atoms, 36 k-points, further k-points of its own for the field's response): 57 s on 16 vCPUs (AMD EPYC).", "pydefect, finite-size charge corrections, 12 runs: 2 to 4 s each on 4 vCPUs (AMD EPYC), summing to 34 s.", "Its runs, timed or not, include those on the perfect crystal, and the semilocal search for the defect's structures."]}}